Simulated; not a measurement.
{"material": "TaSn₂ on GaAs(110)", "family": "metallic compounds on III–V and II–VI semiconductors", "design": {"semiconductor": "GaAs", "face": "(110)", "contact": "TaSn2"}, "name": "TaSn₂ on GaAs(110)", "semiconductor": "GaAs", "semiconductor_face": "(110)", "contact": "TaSn2", "contact_structure": "relaxed from COD 1527604", "contact_space_group": "Fddd", "spin": "none, so any magnetic order is left out", "terminating_element": null, "segregated_element": null, "method": "Periodic cells of alternating semiconductor and contact, each with two interfaces and its own orientation of the contact, which takes the strain. The learned potential PET-MAD chose each cell's endings and arrangement. Our DFT code then relaxed all but the semiconductor's middle in r²SCAN (PAW, 480 eV). A barrier joins r²SCAN's Fermi level to the bulk's HSE06 band edges through the electrostatic potential in that middle, with spin–orbit coupling in the valence edge. It and the interface energy are means of the cell's two interfaces. The interface energy is against the bulk semiconductor and the strained contact, whose strain energy is the learned potential's, at the chemical potentials given, which are in the middle of any range that is left free, and against the pure element for any added atoms. That with no reservoir has each cell at the potentials that favour it least, of those that the two crystals allow. A relaxation has settled once its forces are under 0.12 eV/Å and the next step promises under 0.03 eV, or once they are under 0.35 eV/Å and two steps have gained under 0.03 eV.", "check_against_measurements": {"summary": "This method failed its comparison with measurements on such contacts. Against 47 published barriers of cleanly laid contacts on III–V crystals, nearly all pure metals and two on an antimony-covered face, it was 0.30 eV off (root mean square), and 0.19 eV too low on average. The difference between two contacts on one crystal was 0.22 eV off, which is worse than the 0.17 eV of predicting none, though the difference between two semiconductors under one metal did beat that. These compounds, the ordered alloys and interface energies are unchecked. So these values are this method's, and aren't known to be a real contact's.", "properties": {}}, "notes": ["arsenic's chemical potential is against its layers as r²SCAN relaxed them, which lie much further apart than in grey arsenic", "every interface is clean and at 0 K; the search lets the outer 3 to 4 Å of each crystal mix, which for a reactive metal can take up most or all of the contact, as that may be only 11 Å thick", "the search is short and can miss the lowest arrangement, and the barriers have no image lowering or band bending", "the k-mesh is shifted to leave out the zone's centre, so states at a band's very edge aren't sampled; a negative barrier means that the Fermi level lies in the band, and its size is rough", "VASP supplied the band edges' small steps from the k-mesh to the true extrema, and the spin–orbit shift"], "electron_barrier_eV": 0.97, "hole_barrier_eV": 0.26, "hse06_band_gap_eV": 1.23, "interface_energy_J_per_m2": 0.81, "interface_energy_with_no_reservoir_J_per_m2": 0.85, "values_are": "means over the cells", "cells_without_a_result": 0, "barrier_standard_error_eV": 0.1, "barrier_standard_error_is": "from the 0.14 eV by which such a contact's cells usually scatter", "chemical_potentials_against_the_elements_eV": {"Ga": -0.45, "As": -0.45, "Ta": -0.11, "Sn": -0.06}, "cells": [{"contact_face": "(001)", "contact_strains_percent": [2.1, -0.1], "area_angstrom2": 113.7, "formula": "As70Ga70Sn56Ta24", "electron_barrier_eV": 0.96, "hole_barrier_eV": 0.27, "interface_energy_J_per_m2": 0.8, "k_mesh": [6, 2, 1], "largest_force_eV_per_angstrom": 0.068, "relaxation_settled": true, "thickest_mixed_layer_angstrom": 0.0, "contact_atoms": 80, "contact_atoms_over_3.6_angstrom_from_the_semiconductors": 64, "structure_from_the_learned_potential": {"lattice_angstrom": [[0.0, 5.671, 0.0], [-20.049, 0.0, 0.0], [-1.521, 1.422, 45.09]], "species": ["Sn", "Sn", "Sn", "Sn", "Ta", "Ta", "Ta", "Ta", "Ta", "Ta", "Ta", "Ta", "Sn", "Sn", "Sn", "Sn", "Sn", "Sn", "Sn", "Sn", "Sn", "Sn", "Sn", "Sn", "As", "As", "As", "As", "Ga", "As", "Ga", "Ga", "Ga", "Ga", "Ga", "Ga", "Ga", "Ga", "Ga", "As", "As", "As", "As", "As", "As", "As", "As", "As", "As", "Ga", "Ga", "Ga", "Ga", "Ga", "Ga", "Ga", "Ga", "Ga", "Ga", "As", "As", "As", "As", "As", "Ga", "As", "Ga", "As", "Ga", "As", "Ga", "As", "Ga", "As", "Ga", "As", "Ga", "As", "Ga", "As", "Ga", "As", "Ga", "As", "Ga", "As", "Ga", "As", "Ga", "As", "Ga", "As", "Ga", "As", "Ga", "As", "Ga", "As", "Ga", "As", "Ga", "As", "Ga", "As", "Ga", "As", "Ga", "As", "Ga", "As", "Ga", "As", "Ga", "As", "Ga", "As", "Ga", "As", "Ga", "As", "Ga", "As", "Ga", "As", "Ga", "As", "Ga", "As", "Ga", "As", "Ga", "As", "Ga", "As", "As", "As", "As", "As", "As", "Ga", "Ga", "Ga", "Ga", "Ga", "Ga", "Ga", "Ga", "Ga", "As", "As", "Ga", "As", "As", "As", "Ga", "Ga", "Ga", "As", "Ga", "As", "As", "As", "As", "Ga", "Sn", "Sn", "Sn", "Sn", "Sn", "Sn", "Sn", "Sn", "Sn", "Sn", "Sn", "Sn", "Ta", "Ta", "Ta", "Ta", "Ta", "Ta", "Ta", "Ta", "Sn", "Sn", "Sn", "Sn", "Sn", "Sn", "Sn", "Sn", "Sn", "Sn", "Sn", "Sn", "Sn", "Sn", "Sn", "Sn", "Ta", "Ta", "Ta", "Ta", "Ta", "Ta", "Ta", "Ta", "Sn", "Sn", "Sn", "Sn", "Sn", "Sn", "Sn", "Sn", "Sn", "Sn", "Sn", "Sn"], "cartesian_positions_angstrom": [[-15.491, 0.686, -19.902], [-10.522, 3.584, -19.584], [-0.465, 3.543, -19.747], [-5.446, 0.787, -19.36], [-17.981, 2.103, -19.025], [-15.542, 3.525, -18.908], [-13.094, 4.979, -18.776], [-0.394, 0.714, -18.782], [-2.879, 4.959, -18.667], [-10.579, 0.74, -18.614], [-8.002, 2.241, -18.539], [-5.444, 3.614, -18.501], [-8.031, 5.107, -18.12], [-18.002, 4.924, -18.371], [-13.048, 2.156, -18.227], [-2.896, 2.113, -18.085], [-16.114, 1.553, -16.904], [-19.416, 2.309, -16.54], [-9.984, 2.391, -16.312], [-0.847, 4.842, -16.394], [-11.6, 4.802, -16.318], [-14.908, 4.557, -16.319], [-4.098, 4.585, -16.158], [-6.888, 3.232, -15.895], [-18.096, 1.374, -14.236], [-2.106, 1.712, -14.176], [-13.906, 1.67, -14.177], [-6.078, 1.423, -14.02], [-7.822, 5.366, -14.089], [-9.836, 1.222, -13.958], [-15.796, 5.774, -14.014], [-12.036, 5.776, -13.9], [-0.229, 5.815, -13.944], [-3.955, 5.858, -13.852], [-18.072, 2.856, -12.199], [-9.953, 2.794, -12.034], [-2.052, 2.852, -12.041], [-14.003, 2.823, -12.05], [-6.022, 2.795, -11.971], [-16.029, 4.248, -12.087], [-0.044, 4.265, -12.068], [-11.986, 4.219, -12.022], [-4.048, 4.279, -11.982], [-7.983, 4.213, -11.952], [-18.044, 1.451, -10.123], [-14.034, 1.402, -10.042], [-2.003, 1.427, -10.032], [-10.027, 1.407, -10.013], [-5.996, 1.403, -9.974], [-16.056, 5.668, -10.067], [0.011, 5.682, -10.053], [-12.023, 5.647, -10.023], [-8.015, 5.683, -9.988], [-3.996, 5.668, -9.976], [-18.041, 2.827, -8.057], [-14.046, 2.825, -8.036], [-1.984, 2.834, -8.024], [-10.03, 2.836, -8.018], [-6.011, 2.847, -8.002], [-16.046, 4.26, -8.039], [-20.036, 4.264, -8.034], [-12.036, 4.244, -8.011], [-8.022, 4.247, -8.003], [-3.996, 4.24, -7.994], [-12.029, 0.0, -6.015], [-14.034, 1.418, -6.015], [-8.019, 0.0, -6.015], [-10.024, 1.418, -6.015], [-4.01, 0.0, -6.015], [-6.015, 1.418, -6.015], [0.0, 0.0, -6.015], [-2.005, 1.418, -6.015], [-16.039, 0.0, -6.015], [-18.044, 1.418, -6.015], [-10.024, 2.835, -4.01], [-12.029, 4.253, -4.01], [-6.015, 2.835, -4.01], [-8.019, 4.253, -4.01], [-2.005, 2.835, -4.01], [-4.01, 4.253, -4.01], [-18.044, 2.835, -4.01], [0.0, 4.253, -4.01], [-14.034, 2.835, -4.01], [-16.039, 4.253, -4.01], [-8.019, 0.0, -2.005], [-10.024, 1.418, -2.005], [-4.01, 0.0, -2.005], [-6.015, 1.418, -2.005], [0.0, 0.0, -2.005], [-2.005, 1.418, -2.005], [-16.039, 0.0, -2.005], [-18.044, 1.418, -2.005], [-12.029, 0.0, -2.005], [-14.034, 1.418, -2.005], [-6.015, 2.835, 0.0], [-8.019, 4.253, 0.0], [-2.005, 2.835, 0.0], [-4.01, 4.253, 0.0], [-18.044, 2.835, 0.0], [0.0, 4.253, 0.0], [-14.034, 2.835, 0.0], [-16.039, 4.253, 0.0], [-10.024, 2.835, 0.0], [-12.029, 4.253, 0.0], [-4.01, 0.0, 2.005], [-6.015, 1.418, 2.005], [0.0, 0.0, 2.005], [-2.005, 1.418, 2.005], [-16.039, 0.0, 2.005], [-18.044, 1.418, 2.005], [-12.029, 0.0, 2.005], [-14.034, 1.418, 2.005], [-8.019, 0.0, 2.005], [-10.024, 1.418, 2.005], [-2.005, 2.835, 4.01], [-4.01, 4.253, 4.01], [-18.044, 2.835, 4.01], [0.0, 4.253, 4.01], [-14.034, 2.835, 4.01], [-16.039, 4.253, 4.01], [-10.024, 2.835, 4.01], [-12.029, 4.253, 4.01], [-6.015, 2.835, 4.01], [-8.019, 4.253, 4.01], [0.0, 0.0, 6.015], [-2.005, 1.418, 6.015], [-16.039, 0.0, 6.015], [-18.044, 1.418, 6.015], [-12.029, 0.0, 6.015], [-14.034, 1.418, 6.015], [-8.019, 0.0, 6.015], [-10.024, 1.418, 6.015], [-4.01, 0.0, 6.015], [-6.015, 1.418, 6.015], [-20.043, 4.239, 7.987], [-8.023, 4.244, 8.026], [-16.04, 4.264, 8.023], [-4.019, 4.25, 8.017], [-12.033, 4.288, 8.083], [-18.037, 2.845, 7.989], [-2.013, 2.851, 8.001], [-14.025, 2.846, 8.028], [-6.013, 2.818, 8.033], [-10.044, 2.834, 8.045], [-0.023, 5.64, 9.978], [-8.0, 5.66, 10.038], [-16.092, 5.69, 10.032], [-3.952, 5.634, 10.045], [-1.985, 1.387, 9.965], [-18.091, 1.446, 9.981], [-12.06, 5.684, 10.161], [-5.983, 1.391, 10.036], [-14.08, 1.428, 10.04], [-10.023, 1.417, 10.072], [-18.004, 3.028, 11.841], [-14.265, 2.982, 11.905], [-6.032, 2.945, 11.92], [-3.84, 4.072, 11.984], [-9.785, 2.933, 12.006], [-0.078, 4.269, 12.024], [-7.904, 4.508, 12.167], [-16.146, 4.544, 12.166], [-12.083, 4.196, 12.198], [-1.825, 2.547, 12.094], [-0.919, 0.428, 13.892], [-8.863, 1.699, 14.314], [-18.151, 1.716, 14.121], [-5.604, 1.988, 14.356], [-14.867, 1.993, 14.344], [-4.0, 5.24, 14.351], [-13.37, 5.148, 14.492], [-10.02, 4.367, 14.926], [-16.93, 4.948, 16.01], [-11.969, 2.088, 16.316], [-7.017, 5.008, 16.297], [-2.035, 2.276, 16.15], [-19.5, 0.781, 16.474], [-2.01, 5.085, 16.555], [-4.571, 3.584, 16.668], [-14.413, 3.548, 16.717], [-16.916, 2.127, 16.607], [-7.072, 2.16, 16.834], [-9.502, 0.7, 16.92], [-11.942, 4.944, 16.982], [-19.492, 3.625, 17.324], [-14.496, 0.702, 17.673], [-4.513, 0.756, 17.663], [-9.476, 3.525, 17.929], [-2.846, 3.626, 19.057], [-17.84, 0.771, 18.985], [-12.818, 3.559, 19.274], [-7.799, 0.743, 19.302], [-6.157, 3.535, 19.234], [-1.144, 0.708, 18.984], [-16.174, 3.57, 19.056], [-11.16, 0.71, 19.348], [-4.502, 0.745, 20.702], [-19.545, 3.582, 20.468], [-14.472, 0.724, 20.73], [-9.464, 3.577, 20.908], [-1.995, 2.159, 21.374], [-17.023, 4.986, 21.365], [-11.984, 2.152, 21.638], [-6.967, 5.002, 21.636], [-4.479, 3.58, 21.61], [-19.537, 0.739, 21.38], [-14.517, 3.557, 21.576], [-9.466, 0.746, 21.756], [-6.954, 2.17, 22.562], [-1.959, 4.993, 22.261], [-17.054, 2.157, 22.2], [-12.0, 4.984, 22.492], [-3.632, 2.151, 23.933], [-18.737, 4.948, 23.706], [-13.7, 2.109, 23.953], [-8.622, 4.985, 24.11], [-0.332, 2.152, 23.739], [-15.349, 4.98, 23.856], [-10.319, 2.219, 24.092], [-5.305, 5.049, 24.026]]}, "structure_relaxed_in_r2scan": {"lattice_angstrom": [[0.0, 5.671, 0.0], [-20.049, 0.0, 0.0], [-1.499, 1.462, 45.048]], "species": ["Sn", "Sn", "Sn", "Sn", "Ta", "Ta", "Ta", "Ta", "Ta", "Ta", "Ta", "Ta", "Sn", "Sn", "Sn", "Sn", "Sn", "Sn", "Sn", "Sn", "Sn", "Sn", "Sn", "Sn", "As", "As", "As", "As", "Ga", "As", "Ga", "Ga", "Ga", "Ga", "Ga", "Ga", "Ga", "Ga", "Ga", "As", "As", "As", "As", "As", "As", "As", "As", "As", "As", "Ga", "Ga", "Ga", "Ga", "Ga", "Ga", "Ga", "Ga", "Ga", "Ga", "As", "As", "As", "As", "As", "Ga", "As", "Ga", "As", "Ga", "As", "Ga", "As", "Ga", "As", "Ga", "As", "Ga", "As", "Ga", "As", "Ga", "As", "Ga", "As", "Ga", "As", "Ga", "As", "Ga", "As", "Ga", "As", "Ga", "As", "Ga", "As", "Ga", "As", "Ga", "As", "Ga", "As", "Ga", "As", "Ga", "As", "Ga", "As", "Ga", "As", "Ga", "As", "Ga", "As", "Ga", "As", "Ga", "As", "Ga", "As", "Ga", "As", "Ga", "As", "Ga", "As", "Ga", "As", "Ga", "As", "Ga", "As", "Ga", "As", "As", "As", "As", "As", "As", "Ga", "Ga", "Ga", "Ga", "Ga", "Ga", "Ga", "Ga", "Ga", "As", "As", "Ga", "As", "As", "As", "Ga", "Ga", "Ga", "As", "Ga", "As", "As", "As", "As", "Ga", "Sn", "Sn", "Sn", "Sn", "Sn", "Sn", "Sn", "Sn", "Sn", "Sn", "Sn", "Sn", "Ta", "Ta", "Ta", "Ta", "Ta", "Ta", "Ta", "Ta", "Sn", "Sn", "Sn", "Sn", "Sn", "Sn", "Sn", "Sn", "Sn", "Sn", "Sn", "Sn", "Sn", "Sn", "Sn", "Sn", "Ta", "Ta", "Ta", "Ta", "Ta", "Ta", "Ta", "Ta", "Sn", "Sn", "Sn", "Sn", "Sn", "Sn", "Sn", "Sn", "Sn", "Sn", "Sn", "Sn"], "cartesian_positions_angstrom": [[-15.462, 0.609, -19.849], [-10.532, 3.535, -19.572], [-0.428, 3.468, -19.746], [-5.451, 0.727, -19.359], [-17.946, 2.011, -19.036], [-15.536, 3.461, -18.866], [-13.1, 4.926, -18.746], [-0.35, 0.634, -18.762], [-2.855, 4.888, -18.647], [-10.565, 0.692, -18.588], [-8.014, 2.19, -18.522], [-5.434, 3.539, -18.506], [-8.004, 5.052, -18.046], [-18.006, 4.822, -18.245], [-13.009, 2.123, -18.086], [-2.863, 2.046, -18.03], [-16.016, 1.535, -16.847], [-19.466, 2.26, -16.55], [-10.008, 2.37, -16.306], [-0.837, 4.778, -16.359], [-11.563, 4.767, -16.308], [-14.887, 4.534, -16.285], [-4.122, 4.544, -16.136], [-6.859, 3.164, -15.862], [-18.103, 1.358, -14.242], [-2.11, 1.765, -14.18], [-13.933, 1.717, -14.178], [-6.072, 1.412, -13.979], [-7.829, 5.347, -14.096], [-9.842, 1.219, -13.937], [-15.79, 5.772, -14.0], [-12.066, 5.799, -13.929], [-0.261, 5.814, -13.961], [-3.921, 5.866, -13.841], [-18.086, 2.866, -12.212], [-9.969, 2.806, -12.026], [-2.058, 2.876, -12.029], [-14.014, 2.85, -12.041], [-6.028, 2.811, -11.95], [-16.045, 4.263, -12.065], [-0.05, 4.286, -12.052], [-11.996, 4.244, -12.032], [-4.054, 4.299, -11.959], [-7.996, 4.223, -11.938], [-18.051, 1.471, -10.12], [-14.037, 1.408, -10.046], [-2.007, 1.434, -10.03], [-10.033, 1.418, -10.005], [-6.001, 1.414, -9.959], [-16.068, 5.686, -10.056], [0.013, 5.698, -10.043], [-12.024, 5.658, -10.024], [-8.019, 5.703, -9.983], [-4.003, 5.686, -9.96], [-18.044, 2.837, -8.05], [-14.047, 2.825, -8.035], [-1.986, 2.837, -8.02], [-10.036, 2.843, -8.009], [-6.016, 2.856, -7.991], [-16.046, 4.265, -8.038], [-20.04, 4.271, -8.033], [-12.041, 4.249, -8.016], [-8.028, 4.254, -8.006], [-3.998, 4.244, -7.992], [-12.029, 0.0, -6.015], [-14.034, 1.418, -6.015], [-8.019, 0.0, -6.015], [-10.024, 1.418, -6.015], [-4.01, 0.0, -6.015], [-6.015, 1.418, -6.015], [0.0, 0.0, -6.015], [-2.005, 1.418, -6.015], [-16.039, 0.0, -6.015], [-18.044, 1.418, -6.015], [-10.024, 2.835, -4.01], [-12.029, 4.253, -4.01], [-6.015, 2.835, -4.01], [-8.019, 4.253, -4.01], [-2.005, 2.835, -4.01], [-4.01, 4.253, -4.01], [-18.044, 2.835, -4.01], [0.0, 4.253, -4.01], [-14.034, 2.835, -4.01], [-16.039, 4.253, -4.01], [-8.019, 0.0, -2.005], [-10.024, 1.418, -2.005], [-4.01, 0.0, -2.005], [-6.015, 1.418, -2.005], [0.0, 0.0, -2.005], [-2.005, 1.418, -2.005], [-16.039, 0.0, -2.005], [-18.044, 1.418, -2.005], [-12.029, 0.0, -2.005], [-14.034, 1.418, -2.005], [-6.015, 2.835, 0.0], [-8.019, 4.253, 0.0], [-2.005, 2.835, 0.0], [-4.01, 4.253, 0.0], [-18.044, 2.835, 0.0], [0.0, 4.253, 0.0], [-14.034, 2.835, 0.0], [-16.039, 4.253, 0.0], [-10.024, 2.835, 0.0], [-12.029, 4.253, 0.0], [-4.01, 0.0, 2.005], [-6.015, 1.418, 2.005], [0.0, 0.0, 2.005], [-2.005, 1.418, 2.005], [-16.039, 0.0, 2.005], [-18.044, 1.418, 2.005], [-12.029, 0.0, 2.005], [-14.034, 1.418, 2.005], [-8.019, 0.0, 2.005], [-10.024, 1.418, 2.005], [-2.005, 2.835, 4.01], [-4.01, 4.253, 4.01], [-18.044, 2.835, 4.01], [0.0, 4.253, 4.01], [-14.034, 2.835, 4.01], [-16.039, 4.253, 4.01], [-10.024, 2.835, 4.01], [-12.029, 4.253, 4.01], [-6.015, 2.835, 4.01], [-8.019, 4.253, 4.01], [0.0, 0.0, 6.015], [-2.005, 1.418, 6.015], [-16.039, 0.0, 6.015], [-18.044, 1.418, 6.015], [-12.029, 0.0, 6.015], [-14.034, 1.418, 6.015], [-8.019, 0.0, 6.015], [-10.024, 1.418, 6.015], [-4.01, 0.0, 6.015], [-6.015, 1.418, 6.015], [-20.05, 4.247, 7.984], [-8.03, 4.252, 8.032], [-16.046, 4.267, 8.023], [-4.028, 4.26, 8.021], [-12.041, 4.305, 8.088], [-18.046, 2.859, 7.974], [-2.019, 2.865, 7.994], [-14.025, 2.857, 8.017], [-6.018, 2.828, 8.03], [-10.058, 2.849, 8.035], [-0.036, 5.659, 9.966], [-8.017, 5.696, 10.031], [-16.104, 5.715, 10.017], [-3.974, 5.652, 10.047], [-2.004, 1.401, 9.958], [-18.103, 1.465, 9.96], [-12.082, 5.696, 10.181], [-6.0, 1.424, 10.052], [-14.095, 1.448, 10.026], [-10.047, 1.439, 10.06], [-17.973, 3.043, 11.827], [-14.31, 2.981, 11.921], [-6.071, 2.978, 11.962], [-3.855, 4.083, 11.979], [-9.81, 2.951, 12.007], [-0.077, 4.264, 11.997], [-7.952, 4.563, 12.17], [-16.156, 4.602, 12.165], [-12.117, 4.192, 12.208], [-1.84, 2.535, 12.113], [-0.878, 0.354, 13.877], [-8.802, 1.663, 14.267], [-18.188, 1.718, 14.11], [-5.565, 1.972, 14.372], [-14.866, 1.943, 14.315], [-4.014, 5.235, 14.36], [-13.413, 5.119, 14.494], [-9.838, 4.32, 14.921], [-16.896, 4.914, 15.941], [-11.972, 2.013, 16.196], [-6.954, 5.022, 16.201], [-2.01, 2.244, 16.09], [-19.479, 0.739, 16.497], [-2.014, 5.056, 16.555], [-4.551, 3.568, 16.666], [-14.368, 3.498, 16.694], [-16.889, 2.09, 16.593], [-7.075, 2.148, 16.82], [-9.49, 0.67, 16.888], [-11.903, 4.878, 16.971], [-19.49, 3.595, 17.305], [-14.45, 0.664, 17.666], [-4.505, 0.748, 17.682], [-9.449, 3.487, 17.912], [-2.823, 3.597, 19.055], [-17.834, 0.726, 18.962], [-12.816, 3.523, 19.261], [-7.78, 0.725, 19.278], [-6.152, 3.525, 19.216], [-1.154, 0.683, 18.976], [-16.163, 3.51, 19.041], [-11.133, 0.685, 19.322], [-4.508, 0.717, 20.639], [-19.54, 3.545, 20.424], [-14.444, 0.687, 20.668], [-9.46, 3.562, 20.864], [-1.983, 2.128, 21.357], [-17.013, 4.951, 21.322], [-11.977, 2.132, 21.609], [-6.958, 4.979, 21.608], [-4.474, 3.545, 21.616], [-19.521, 0.706, 21.379], [-14.504, 3.531, 21.573], [-9.455, 0.728, 21.754], [-6.949, 2.139, 22.597], [-1.945, 4.959, 22.296], [-17.04, 2.118, 22.206], [-12.003, 4.971, 22.522], [-3.622, 2.1, 23.913], [-18.689, 4.945, 23.699], [-13.68, 2.1, 23.948], [-8.634, 4.971, 24.098], [-0.316, 2.108, 23.714], [-15.315, 4.959, 23.848], [-10.306, 2.208, 24.07], [-5.292, 5.002, 24.012]]}}, {"contact_face": "(001)", "contact_strains_percent": [2.0, 0.0], "area_angstrom2": 113.7, "formula": "As75Ga75Sn56Ta24", "electron_barrier_eV": 0.97, "hole_barrier_eV": 0.25, "interface_energy_J_per_m2": 0.83, "k_mesh": [6, 2, 1], "largest_force_eV_per_angstrom": 0.062, "relaxation_settled": true, "thickest_mixed_layer_angstrom": 0.0, "contact_atoms": 80, "contact_atoms_over_3.6_angstrom_from_the_semiconductors": 64, "structure_from_the_learned_potential": {"lattice_angstrom": [[0.0, 5.671, 0.0], [-20.049, 0.0, 0.0], [0.977, -0.01, 47.091]], "species": ["Sn", "Sn", "Sn", "Sn", "Ta", "Ta", "Ta", "Ta", "Ta", "Ta", "Ta", "Ta", "Sn", "Sn", "Sn", "Sn", "Sn", "Sn", "Sn", "Sn", "Sn", "Sn", "Sn", "Sn", "As", "As", "As", "Ga", "As", "As", "Ga", "Ga", "Ga", "Ga", "Ga", "Ga", "Ga", "Ga", "Ga", "As", "As", "As", "As", "As", "As", "As", "As", "As", "As", "Ga", "Ga", "Ga", "Ga", "Ga", "Ga", "Ga", "Ga", "Ga", "Ga", "As", "As", "As", "As", "As", "Ga", "As", "Ga", "As", "Ga", "As", "Ga", "As", "Ga", "As", "Ga", "As", "Ga", "As", "Ga", "As", "Ga", "As", "Ga", "As", "Ga", "As", "Ga", "As", "Ga", "As", "Ga", "As", "Ga", "As", "Ga", "As", "Ga", "As", "Ga", "As", "Ga", "As", "Ga", "As", "Ga", "As", "Ga", "As", "Ga", "As", "Ga", "As", "Ga", "As", "Ga", "As", "Ga", "As", "Ga", "As", "Ga", "As", "Ga", "As", "Ga", "As", "Ga", "As", "Ga", "As", "Ga", "As", "Ga", "As", "As", "As", "As", "As", "As", "Ga", "Ga", "Ga", "Ga", "Ga", "Ga", "Ga", "Ga", "Ga", "Ga", "As", "As", "As", "As", "As", "As", "As", "As", "As", "Ga", "As", "Ga", "Ga", "Ga", "Ga", "Ga", "Ga", "Ga", "Ga", "As", "As", "Ga", "As", "As", "As", "Sn", "Sn", "Sn", "Sn", "Sn", "Sn", "Sn", "Sn", "Sn", "Sn", "Sn", "Sn", "Ta", "Ta", "Ta", "Ta", "Ta", "Ta", "Ta", "Ta", "Sn", "Sn", "Sn", "Sn", "Sn", "Sn", "Sn", "Sn", "Sn", "Sn", "Sn", "Sn", "Sn", "Sn", "Sn", "Sn", "Ta", "Ta", "Ta", "Ta", "Ta", "Ta", "Ta", "Ta", "Sn", "Sn", "Sn", "Sn", "Sn", "Sn", "Sn", "Sn", "Sn", "Sn", "Sn", "Sn"], "cartesian_positions_angstrom": [[-7.461, 0.696, -19.883], [-2.498, 3.607, -19.686], [-12.487, 3.536, -19.642], [-17.494, 0.795, -19.37], [-9.93, 2.111, -18.919], [-7.478, 3.534, -18.942], [-12.409, 0.71, -18.747], [-2.548, 0.761, -18.737], [-5.052, 5.0, -18.782], [-17.501, 3.621, -18.566], [-14.917, 4.958, -18.571], [-0.001, 2.256, -18.555], [-0.028, 5.118, -18.184], [-9.945, 4.932, -18.299], [-4.99, 2.177, -18.281], [-14.938, 2.109, -18.025], [-8.029, 1.577, -16.875], [-11.356, 2.311, -16.47], [-1.967, 2.395, -16.368], [-12.887, 4.818, -16.35], [-3.572, 4.811, -16.358], [-6.839, 4.564, -16.328], [-16.192, 4.595, -16.141], [-18.949, 3.246, -15.926], [-14.136, 1.698, -14.16], [-5.88, 1.672, -14.172], [-10.078, 1.356, -14.193], [-19.853, 5.38, -14.105], [-18.112, 1.439, -14.038], [-1.815, 1.238, -13.995], [-7.765, 5.767, -14.024], [-12.26, 5.803, -13.912], [-4.005, 5.781, -13.928], [-15.999, 5.859, -13.832], [-10.049, 2.852, -12.176], [-1.934, 2.8, -12.054], [-14.086, 2.848, -12.029], [-5.978, 2.827, -12.049], [-18.059, 2.797, -11.979], [-8.006, 4.247, -12.088], [-12.074, 4.254, -12.045], [-3.962, 4.227, -12.042], [-16.083, 4.276, -11.973], [-20.015, 4.222, -11.967], [-10.022, 1.446, -10.109], [-6.009, 1.405, -10.042], [-14.036, 1.424, -10.022], [-2.007, 1.413, -10.026], [-18.03, 1.405, -9.979], [-8.03, 5.668, -10.068], [-12.02, 5.682, -10.042], [-3.999, 5.648, -10.035], [-20.047, 5.684, -9.996], [-16.031, 5.668, -9.971], [-10.019, 2.829, -8.052], [-6.022, 2.826, -8.036], [-2.011, 2.835, -8.022], [-14.016, 2.836, -8.021], [-18.044, 2.846, -8.004], [-8.023, 4.261, -8.041], [-12.016, 4.263, -8.03], [-4.014, 4.248, -8.018], [-0.005, 4.25, -8.008], [-16.029, 4.24, -7.992], [-12.029, 0.0, -6.015], [-14.034, 1.418, -6.015], [-8.019, 0.0, -6.015], [-10.024, 1.418, -6.015], [-4.01, 0.0, -6.015], [-6.015, 1.418, -6.015], [0.0, 0.0, -6.015], [-2.005, 1.418, -6.015], [-16.039, 0.0, -6.015], [-18.044, 1.418, -6.015], [-10.024, 2.835, -4.01], [-12.029, 4.253, -4.01], [-6.015, 2.835, -4.01], [-8.019, 4.253, -4.01], [-2.005, 2.835, -4.01], [-4.01, 4.253, -4.01], [-18.044, 2.835, -4.01], [0.0, 4.253, -4.01], [-14.034, 2.835, -4.01], [-16.039, 4.253, -4.01], [-8.019, 0.0, -2.005], [-10.024, 1.418, -2.005], [-4.01, 0.0, -2.005], [-6.015, 1.418, -2.005], [0.0, 0.0, -2.005], [-2.005, 1.418, -2.005], [-16.039, 0.0, -2.005], [-18.044, 1.418, -2.005], [-12.029, 0.0, -2.005], [-14.034, 1.418, -2.005], [-6.015, 2.835, 0.0], [-8.019, 4.253, 0.0], [-2.005, 2.835, 0.0], [-4.01, 4.253, 0.0], [-18.044, 2.835, 0.0], [0.0, 4.253, 0.0], [-14.034, 2.835, 0.0], [-16.039, 4.253, 0.0], [-10.024, 2.835, 0.0], [-12.029, 4.253, 0.0], [-4.01, 0.0, 2.005], [-6.015, 1.418, 2.005], [0.0, 0.0, 2.005], [-2.005, 1.418, 2.005], [-16.039, 0.0, 2.005], [-18.044, 1.418, 2.005], [-12.029, 0.0, 2.005], [-14.034, 1.418, 2.005], [-8.019, 0.0, 2.005], [-10.024, 1.418, 2.005], [-2.005, 2.835, 4.01], [-4.01, 4.253, 4.01], [-18.044, 2.835, 4.01], [0.0, 4.253, 4.01], [-14.034, 2.835, 4.01], [-16.039, 4.253, 4.01], [-10.024, 2.835, 4.01], [-12.029, 4.253, 4.01], [-6.015, 2.835, 4.01], [-8.019, 4.253, 4.01], [0.0, 0.0, 6.015], [-2.005, 1.418, 6.015], [-16.039, 0.0, 6.015], [-18.044, 1.418, 6.015], [-12.029, 0.0, 6.015], [-14.034, 1.418, 6.015], [-8.019, 0.0, 6.015], [-10.024, 1.418, 6.015], [-4.01, 0.0, 6.015], [-6.015, 1.418, 6.015], [-20.04, 4.24, 7.994], [-4.015, 4.247, 8.004], [-8.029, 4.242, 8.009], [-16.032, 4.263, 8.033], [-12.039, 4.257, 8.035], [-2.005, 2.845, 8.004], [-18.029, 2.832, 8.025], [-6.023, 2.835, 8.018], [-10.038, 2.824, 8.035], [-14.037, 2.827, 8.054], [-20.042, 5.665, 9.978], [-4.011, 5.681, 9.991], [-8.017, 5.643, 10.02], [-16.038, 5.678, 10.052], [-12.052, 5.665, 10.059], [-1.993, 1.402, 9.979], [-6.022, 1.405, 10.015], [-18.05, 1.425, 10.035], [-10.029, 1.398, 10.04], [-14.043, 1.445, 10.115], [-3.982, 4.216, 11.96], [-0.049, 4.279, 11.987], [-7.983, 4.216, 12.02], [-16.095, 4.263, 12.07], [-2.022, 2.795, 11.975], [-12.029, 4.244, 12.076], [-10.001, 2.821, 12.047], [-18.104, 2.849, 12.047], [-5.949, 2.793, 12.037], [-14.073, 2.855, 12.181], [-20.016, 5.852, 13.86], [-8.033, 5.776, 13.892], [-16.282, 5.81, 13.949], [-11.804, 5.768, 14.0], [-5.835, 1.221, 13.967], [-2.078, 1.431, 14.027], [-3.815, 5.372, 14.094], [-9.906, 1.663, 14.173], [-14.1, 1.377, 14.218], [-18.162, 1.703, 14.183], [-2.894, 3.25, 15.907], [-0.119, 4.573, 16.17], [-10.934, 4.556, 16.295], [-7.6, 4.778, 16.296], [-16.921, 4.832, 16.395], [-5.971, 2.388, 16.324], [-15.45, 2.308, 16.526], [-12.164, 1.576, 16.832], [-18.958, 2.104, 18.104], [-9.05, 2.156, 18.16], [-14.023, 4.918, 18.328], [-4.035, 5.105, 18.144], [-4.002, 2.243, 18.507], [-18.942, 4.95, 18.64], [-1.454, 3.609, 18.578], [-9.116, 4.98, 18.689], [-6.58, 0.742, 18.665], [-16.468, 0.699, 18.821], [-11.562, 3.51, 18.906], [-14.007, 2.095, 18.955], [-1.452, 0.784, 19.385], [-6.539, 3.583, 19.58], [-16.535, 3.525, 19.742], [-11.522, 0.67, 19.822], [-13.189, 3.562, 21.319], [-8.159, 0.733, 21.097], [-3.098, 3.566, 21.01], [-18.185, 0.707, 21.167], [-14.935, 0.681, 21.316], [-9.855, 3.537, 21.158], [-4.84, 0.787, 21.018], [-19.882, 3.594, 21.108], [-16.537, 3.564, 22.812], [-11.558, 0.712, 22.812], [-6.481, 3.566, 22.606], [-1.457, 0.749, 22.6], [-14.056, 4.968, 23.646], [-9.004, 2.131, 23.459], [-3.96, 4.997, 23.378], [-19.039, 2.164, 23.524], [-14.057, 2.135, 23.725], [-9.003, 4.973, 23.517], [-3.964, 2.162, 23.468], [-19.045, 4.997, 23.628], [-16.566, 0.732, 24.528], [-11.502, 3.554, 24.392], [-6.475, 0.727, 24.223], [-1.49, 3.575, 24.355], [-14.91, 3.571, 26.085], [-9.889, 0.664, 25.856], [-4.812, 3.572, 25.812], [-19.92, 0.802, 25.981], [-13.185, 0.715, 26.054], [-8.112, 3.57, 25.799], [-3.128, 0.725, 25.853], [-18.19, 3.566, 26.04]]}, "structure_relaxed_in_r2scan": {"lattice_angstrom": [[0.0, 5.671, 0.0], [-20.049, 0.0, 0.0], [0.956, 0.024, 47.073]], "species": ["Sn", "Sn", "Sn", "Sn", "Ta", "Ta", "Ta", "Ta", "Ta", "Ta", "Ta", "Ta", "Sn", "Sn", "Sn", "Sn", "Sn", "Sn", "Sn", "Sn", "Sn", "Sn", "Sn", "Sn", "As", "As", "As", "Ga", "As", "As", "Ga", "Ga", "Ga", "Ga", "Ga", "Ga", "Ga", "Ga", "Ga", "As", "As", "As", "As", "As", "As", "As", "As", "As", "As", "Ga", "Ga", "Ga", "Ga", "Ga", "Ga", "Ga", "Ga", "Ga", "Ga", "As", "As", "As", "As", "As", "Ga", "As", "Ga", "As", "Ga", "As", "Ga", "As", "Ga", "As", "Ga", "As", "Ga", "As", "Ga", "As", "Ga", "As", "Ga", "As", "Ga", "As", "Ga", "As", "Ga", "As", "Ga", "As", "Ga", "As", "Ga", "As", "Ga", "As", "Ga", "As", "Ga", "As", "Ga", "As", "Ga", "As", "Ga", "As", "Ga", "As", "Ga", "As", "Ga", "As", "Ga", "As", "Ga", "As", "Ga", "As", "Ga", "As", "Ga", "As", "Ga", "As", "Ga", "As", "Ga", "As", "Ga", "As", "Ga", "As", "As", "As", "As", "As", "As", "Ga", "Ga", "Ga", "Ga", "Ga", "Ga", "Ga", "Ga", "Ga", "Ga", "As", "As", "As", "As", "As", "As", "As", "As", "As", "Ga", "As", "Ga", "Ga", "Ga", "Ga", "Ga", "Ga", "Ga", "Ga", "As", "As", "Ga", "As", "As", "As", "Sn", "Sn", "Sn", "Sn", "Sn", "Sn", "Sn", "Sn", "Sn", "Sn", "Sn", "Sn", "Ta", "Ta", "Ta", "Ta", "Ta", "Ta", "Ta", "Ta", "Sn", "Sn", "Sn", "Sn", "Sn", "Sn", "Sn", "Sn", "Sn", "Sn", "Sn", "Sn", "Sn", "Sn", "Sn", "Sn", "Ta", "Ta", "Ta", "Ta", "Ta", "Ta", "Ta", "Ta", "Sn", "Sn", "Sn", "Sn", "Sn", "Sn", "Sn", "Sn", "Sn", "Sn", "Sn", "Sn"], "cartesian_positions_angstrom": [[-7.431, 0.649, -19.857], [-2.495, 3.567, -19.714], [-12.441, 3.455, -19.632], [-17.469, 0.748, -19.373], [-9.881, 2.036, -18.88], [-7.442, 3.502, -18.934], [-12.362, 0.634, -18.716], [-2.519, 0.728, -18.716], [-5.03, 4.968, -18.785], [-17.467, 3.569, -18.564], [-14.876, 4.883, -18.549], [0.008, 2.23, -18.548], [0.004, 5.077, -18.147], [-9.933, 4.84, -18.188], [-4.932, 2.174, -18.188], [-14.901, 2.034, -17.925], [-7.874, 1.569, -16.882], [-11.321, 2.291, -16.464], [-1.959, 2.412, -16.371], [-12.852, 4.74, -16.317], [-3.58, 4.766, -16.349], [-6.805, 4.562, -16.32], [-16.184, 4.593, -16.118], [-18.898, 3.187, -15.895], [-14.149, 1.747, -14.163], [-5.931, 1.716, -14.173], [-10.116, 1.331, -14.176], [-19.869, 5.365, -14.114], [-18.124, 1.434, -13.995], [-1.83, 1.246, -13.993], [-7.797, 5.775, -14.013], [-12.303, 5.8, -13.917], [-4.043, 5.812, -13.962], [-15.98, 5.878, -13.813], [-10.075, 2.855, -12.176], [-1.956, 2.815, -12.055], [-14.106, 2.864, -12.015], [-6.0, 2.854, -12.041], [-18.08, 2.82, -11.954], [-8.034, 4.261, -12.072], [-12.096, 4.264, -12.026], [-3.981, 4.254, -12.055], [-16.1, 4.296, -11.95], [-20.04, 4.238, -11.954], [-10.035, 1.462, -10.098], [-6.018, 1.411, -10.046], [-14.048, 1.426, -10.018], [-2.019, 1.428, -10.025], [-18.041, 1.416, -9.966], [-8.047, 5.684, -10.059], [-12.025, 5.693, -10.031], [-4.005, 5.66, -10.037], [-20.059, 5.706, -9.99], [-16.045, 5.683, -9.952], [-10.025, 2.837, -8.042], [-6.026, 2.826, -8.034], [-2.02, 2.842, -8.016], [-14.022, 2.837, -8.016], [-18.054, 2.855, -7.993], [-8.027, 4.264, -8.039], [-12.024, 4.266, -8.025], [-4.022, 4.253, -8.023], [-0.015, 4.257, -8.011], [-16.036, 4.241, -7.988], [-12.029, 0.0, -6.015], [-14.034, 1.418, -6.015], [-8.019, 0.0, -6.015], [-10.024, 1.418, -6.015], [-4.01, 0.0, -6.015], [-6.015, 1.418, -6.015], [0.0, 0.0, -6.015], [-2.005, 1.418, -6.015], [-16.039, 0.0, -6.015], [-18.044, 1.418, -6.015], [-10.024, 2.835, -4.01], [-12.029, 4.253, -4.01], [-6.015, 2.835, -4.01], [-8.019, 4.253, -4.01], [-2.005, 2.835, -4.01], [-4.01, 4.253, -4.01], [-18.044, 2.835, -4.01], [0.0, 4.253, -4.01], [-14.034, 2.835, -4.01], [-16.039, 4.253, -4.01], [-8.019, 0.0, -2.005], [-10.024, 1.418, -2.005], [-4.01, 0.0, -2.005], [-6.015, 1.418, -2.005], [0.0, 0.0, -2.005], [-2.005, 1.418, -2.005], [-16.039, 0.0, -2.005], [-18.044, 1.418, -2.005], [-12.029, 0.0, -2.005], [-14.034, 1.418, -2.005], [-6.015, 2.835, 0.0], [-8.019, 4.253, 0.0], [-2.005, 2.835, 0.0], [-4.01, 4.253, 0.0], [-18.044, 2.835, 0.0], [0.0, 4.253, 0.0], [-14.034, 2.835, 0.0], [-16.039, 4.253, 0.0], [-10.024, 2.835, 0.0], [-12.029, 4.253, 0.0], [-4.01, 0.0, 2.005], [-6.015, 1.418, 2.005], [0.0, 0.0, 2.005], [-2.005, 1.418, 2.005], [-16.039, 0.0, 2.005], [-18.044, 1.418, 2.005], [-12.029, 0.0, 2.005], [-14.034, 1.418, 2.005], [-8.019, 0.0, 2.005], [-10.024, 1.418, 2.005], [-2.005, 2.835, 4.01], [-4.01, 4.253, 4.01], [-18.044, 2.835, 4.01], [0.0, 4.253, 4.01], [-14.034, 2.835, 4.01], [-16.039, 4.253, 4.01], [-10.024, 2.835, 4.01], [-12.029, 4.253, 4.01], [-6.015, 2.835, 4.01], [-8.019, 4.253, 4.01], [0.0, 0.0, 6.015], [-2.005, 1.418, 6.015], [-16.039, 0.0, 6.015], [-18.044, 1.418, 6.015], [-12.029, 0.0, 6.015], [-14.034, 1.418, 6.015], [-8.019, 0.0, 6.015], [-10.024, 1.418, 6.015], [-4.01, 0.0, 6.015], [-6.015, 1.418, 6.015], [-20.043, 4.243, 7.993], [-4.022, 4.254, 8.008], [-8.035, 4.248, 8.014], [-16.036, 4.27, 8.033], [-12.042, 4.264, 8.038], [-2.012, 2.855, 7.993], [-18.031, 2.837, 8.019], [-6.03, 2.842, 8.011], [-10.042, 2.825, 8.034], [-14.04, 2.836, 8.047], [-20.052, 5.683, 9.962], [-4.019, 5.702, 9.986], [-8.02, 5.657, 10.021], [-16.038, 5.695, 10.045], [-12.064, 5.684, 10.056], [-2.001, 1.414, 9.964], [-6.03, 1.42, 10.01], [-18.058, 1.432, 10.029], [-10.034, 1.408, 10.044], [-14.05, 1.466, 10.11], [-4.0, 4.228, 11.945], [-0.06, 4.298, 11.966], [-7.994, 4.244, 12.027], [-16.108, 4.279, 12.053], [-2.035, 2.815, 11.951], [-12.046, 4.261, 12.066], [-10.014, 2.848, 12.042], [-18.115, 2.868, 12.03], [-5.968, 2.808, 12.034], [-14.092, 2.864, 12.192], [-19.986, 5.876, 13.839], [-8.066, 5.806, 13.918], [-16.315, 5.811, 13.961], [-11.813, 5.784, 13.993], [-5.841, 1.224, 13.957], [-2.085, 1.422, 13.986], [-3.828, 5.351, 14.104], [-9.936, 1.715, 14.175], [-14.124, 1.364, 14.217], [-18.165, 1.759, 14.184], [-2.856, 3.166, 15.886], [-0.135, 4.581, 16.152], [-10.94, 4.647, 16.332], [-7.622, 4.74, 16.279], [-16.904, 4.785, 16.382], [-5.98, 2.411, 16.31], [-15.444, 2.286, 16.541], [-12.118, 1.655, 16.822], [-18.945, 2.046, 18.048], [-9.028, 2.162, 18.05], [-14.021, 4.87, 18.258], [-4.015, 5.082, 18.089], [-4.021, 2.223, 18.507], [-18.929, 4.887, 18.634], [-1.439, 3.575, 18.579], [-9.109, 4.962, 18.688], [-6.569, 0.723, 18.637], [-16.442, 0.648, 18.806], [-11.551, 3.504, 18.91], [-13.988, 2.06, 18.966], [-1.459, 0.755, 19.416], [-6.561, 3.562, 19.592], [-16.503, 3.476, 19.745], [-11.503, 0.659, 19.799], [-13.183, 3.528, 21.335], [-8.175, 0.727, 21.08], [-3.125, 3.558, 20.986], [-18.191, 0.682, 21.157], [-14.925, 0.666, 21.328], [-9.817, 3.528, 21.146], [-4.837, 0.751, 21.008], [-19.849, 3.555, 21.093], [-16.532, 3.547, 22.785], [-11.561, 0.681, 22.786], [-6.479, 3.546, 22.558], [-1.454, 0.722, 22.527], [-14.064, 4.944, 23.671], [-8.998, 2.11, 23.468], [-3.95, 4.984, 23.371], [-19.042, 2.142, 23.527], [-14.061, 2.105, 23.728], [-8.994, 4.955, 23.511], [-3.95, 2.145, 23.428], [-19.049, 4.979, 23.592], [-16.578, 0.695, 24.587], [-11.496, 3.532, 24.439], [-6.463, 0.717, 24.247], [-1.493, 3.56, 24.38], [-14.889, 3.538, 26.1], [-9.844, 0.658, 25.863], [-4.766, 3.564, 25.803], [-19.92, 0.774, 25.964], [-13.18, 0.702, 26.065], [-8.101, 3.528, 25.794], [-3.158, 0.727, 25.844], [-18.233, 3.564, 26.035]]}}], "notes_on_the_results": {"notes": ["the calculated gap is 0.2 to 0.4 eV narrower than the measured one"]}, "run_times": ["structure search with the learned potential PET-MAD, 4 runs (194 to 230 atoms): 835 to 1,305 s each on 16 vCPUs (AMD EPYC).", "r²SCAN relaxation in our DFT code, 2 runs (220 to 230 atoms): 305 to 735 s each on 60 vCPUs (AMD EPYC, Intel Xeon).", "r²SCAN single point in our DFT code (220 atoms): 2,122 s on 60 vCPUs (Intel Xeon).", "r²SCAN single point in our DFT code (230 atoms): 286 s on 60 vCPUs (AMD EPYC)."]}